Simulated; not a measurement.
{"formula": "CuInSe2", "space_group": "I-42d", "property": "sound speeds, the Debye temperature, and rough estimates of the thermal conductivity", "method": {"name": "Christoffel's equation for sound, starting from the crystal as relaxed in RPBE", "program": "dft", "run_in": "RPBE", "by_quantity": ["Debye temperature, longitudinal speed of sound, transverse speed of sound: RPBE, from the elastic constants"], "in_general": "The elastic constants, from strained cells in the ground state's own method, give the speeds and the Debye temperature. Cahill's model gives the conductivity of a glass, and Slack's formula a rough one for the crystal, with no scattering calculated and the anharmonicity guessed from Poisson's ratio. In our test on 51 measured crystals, with r²SCAN's elastic constants, Slack's was typically off by a factor of 2.6, either way. The ground state's own program gives the stresses. Our own scripts fit the elastic constants to them, and apply the published formulas."}, "values": {"longitudinal_sound_speed_of_a_polycrystal_in_km/s": 3.74, "shear_sound_speed_of_a_polycrystal_in_km/s": 1.99, "Debye_mean_of_the_sound_speeds_in_km/s": 2.2, "highest_sound_speed_in_any_direction_in_km/s": 4.01, "lowest_sound_speed_in_any_direction_in_km/s": 1.55, "acoustic_impedance_of_a_polycrystal_in_MRayl": 19.8, "Debye_temperature_from_the_elastic_constants_in_K": 219, "least_lattice_thermal_conductivity_at_300_K_by_Cahill's_model_in_W/(m_K)": 0.46, "lattice_thermal_conductivity_at_300_K_by_Slack's_formula_in_W/(m_K)": null}, "structure": {"cell": {"a": 5.946, "c": 11.964}, "sites": [["Cu", "4a", 0, 0, 0], ["In", "4b", 0, 0, 0.5], ["Se", "8d", 0.2208, 0.25, 0.125]], "relaxed_in": "RPBE", "starting_structure": "a measured one from the Crystallography Open Database"}, "notes_on_the_results": {"notes": ["Sound, from the elastic constants by the DFT code's RPBE: in a polycrystal 3.74 km/s lengthwise and 1.99 in shear, from a bulk modulus of 46.1 GPa, a shear modulus of 20.9 GPa and a density of 5.28 g/cm³. Its acoustic impedance is 19.8 MRayl.", "The three waves' speeds in km/s are 3.45, 2.35 and 2.34 along a; 3.47, 2.35 and 2.35 along c. Over all directions they range from 1.55 to 4.01.", "Debye temperature: 219 K, from a mean speed of 2.20 km/s, which is over the single crystal's directions and weights the slowest waves most.", "Cahill's model gives 0.46 W/(m K) at 300 K for the conductivity that its lattice would have as a glass, which is roughly the least that it could have.", "In RPBE it is a metal, whose electrons carry and scatter heat, so Slack's estimate is left out."]}, "run_times": {"this_calculation": ["RPBE relaxation in a fixed cell for the elastic constants, 4 runs (8 atoms, 12×12×12 k-mesh): from 97 s (5 steps) to 16 min (7 steps) on 16 vCPUs, summing to 25 min."]}}